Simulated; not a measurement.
{"formula": "Mn2FePd5", "space_group": "I4/mmm", "property": "orbital make-up of the electronic states", "method": {"name": "r²SCAN, with Löwdin's projections of the states", "program": "our DFT code", "known_error": "In our tests on 61 crystals, our DFT code and VASP agreed within 0.05 eV on a centre and 1 point on a share nine times in ten, but another choice of orbitals often changes a share by 10 to 60% of itself, and typically moves a centre by 0.1 eV, or by 0.3 for an early metal's d and 0.7 for a metal's p."}, "notes": ["Our DFT code projects the states on free atoms' orbitals, made orthogonal by Löwdin's method, and our own script averages over energy, so counts and shares are approximate.", "A shell's centre is the mean energy of the middle 80% of its filled states, over all its element's atoms, and its marks are the means around their 10% and 90% points. Its count includes its share of the bonds, so a formally empty shell has one too.", "Energies are from the Fermi level, and states are counted down to −12 eV. A shell may have gaps between its marks, so its centre is a mean and needn't be a level. Weight in a distant band can pull a mark far out, and the centre too.", "Densities of states are of both spins, and are converged to about 5%, except beside narrow peaks and in dips. Those at the Fermi level are averaged over about 0.1 eV, so beside a steep edge they take in its tail.", "The rest of the states lies in shells that aren't named, such as most elements' outer s, or in no orbital, as between the atoms. Most metals' empty p shells aren't projected on, so their neighbours' counts and shares take in part of that weight.", "The remaining notes are on the crystal's structure and ground state.", "r²SCAN puts the magnetic metals Cr, Fe and Co too low in energy beside many of their compounds, so one that has been made can seem unstable, most of all where that element is among its competing phases.", "r²SCAN can give a metal moments that are too large, or that the real one lacks, and can choose the wrong order."], "structure": {"cell": {"a": 5.643, "c": 7.335}, "sites": [["Mn", "4c", 0, 0.5, 0], ["Fe", "2a", 0, 0, 0], ["Pd", "2b", 0, 0, 0.5], ["Pd", "8f", 0.25, 0.25, 0.25]], "relaxed_in": "r²SCAN", "starting_structure": "a calculated one from the Alexandria database"}, "values": {"filled_shells": {"Mn 3d": {"electrons_per_atom": 5.4, "centre_eV": -3.21, "lower_mark_eV": -4.9, "upper_mark_eV": -1.3}, "Fe 3d": {"electrons_per_atom": 6.4, "centre_eV": -3.94, "lower_mark_eV": -5.3, "upper_mark_eV": -0.9}, "Pd 4d": {"electrons_per_atom": 9.4, "centre_eV": -3.0, "lower_mark_eV": -5.0, "upper_mark_eV": -1.1}}, "states_at_the_fermi_level_per_eV_per_atom": 0.56, "mean_states_per_eV_per_atom_in_ranges_from_the_fermi_level": {"−1.5 to 0 eV": 1.01, "−0.3 to 0 eV": 0.61, "0 to 0.3 eV": 0.55, "0 to 1.5 eV": 0.57}, "shares_at_the_fermi_level_percent": {"Fe 3d": 44, "Pd 4d": 28, "Mn 3d": 8, "the rest": 20}, "states_at_the_fermi_level_per_eV_per_atom_of_its_element": {"Mn 3d": 0.18, "Fe 3d": 1.97, "Pd 4d": 0.25}}, "ground_state": {"method": "r²SCAN", "program": "our DFT code", "energy_above_hull_meV_per_atom": 61, "magnetic_order": "ferrimagnetic"}, "notes_on_the_results": {"notes": ["Within 1.5 eV of the Fermi level the density of states, per eV and atom and averaged over about 0.1 eV, is highest (1.54) at −1.35 eV. Within 1.5 eV of the Fermi level it is lowest (0.39) at +0.85 eV."]}, "run_times": {"this_property": ["Our DFT code, r²SCAN single point with density of states (8 atoms, 9×9×9 k-mesh, 17×17×17 k-mesh for the density of states, spin-polarised): 53 s on 16 vCPUs (AMD EPYC)."]}}